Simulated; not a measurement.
{"reaction": "[Y(C₃H₂O₄)(H₂O)₅]⁺ + C₃H₂O₄²⁻ ⇌ [Y(C₃H₂O₄)₂(H₂O)₅]⁻", "what": "Binding of C₃H₂O₄²⁻, to give Y(III) with 2 × malonate, at a net charge of −1", "ligand": {"name": "malonate", "as_a_neutral_molecule": "C₃H₄O₄", "SMILES_without_its_movable_protons,_and_with_its_donors_numbered": "[O-:1]C(=[O:2])CC([O-:3])=[O:4]"}, "about": "An equilibrium in water at 25 °C and infinite dilution, of the sort that decides what wet etches, cleans and polishes dissolve and keep in solution. A complex here has one central atom, and is given in its lowest form found, with whatever number of bound waters that has. Ions and ligands are crossed to fill series, so many of these species would really precipitate, polymerise or react further, or form too slowly to be seen, and none of that is considered.", "series": ["Binding of C₃H₂O₄²⁻, to give M(III) with 2 × malonate, at a net charge of −1", "Binding of L, with a charge of −2, to give Y(III) with 2 × L, at a net charge of −1", "Binding of C₃H₂O₄²⁻, to give Y(III) with n × malonate, at a net charge of +3 − 2n"], "method": {"solvent": "There are two models of the water, both inside a continuum. The fuller one gives each solute 12 explicit outer waters, beyond any that are bound to its centre. The other has no outer waters. The continuum has no hydrogen bonds, and hydrates small or highly charged ions too weakly, so without outer waters a reaction that neutralises charge is often too favourable by many powers of ten.", "structures": "The learned potential OrbMol-v2, with a cheap continuum and corrections from DFT, searched the number of bound waters, the donors, the protons' places, the shape and the conformation. The lowest forms were then relaxed in B3LYP-D4 by PySCF, in C-PCM water with SMD's radii, with def2-SVP on H to F, def2-TZVP on heavier atoms (less the main groups' f functions), and diffuse functions on N, chalcogens and halogens. They were ranked by their free energy in ωB97M-V, the main method, less 8 kJ/mol for each bound water, which is our estimate of its gain from outer waters. The lowest was given outer waters, as were any close second and any likely form with one or two more bound waters, which may last only among outer ones. The lowest of those was then taken, by that method and the potential's vibrations, or by DFT's own where those were in doubt. It's used in every method. The model with no outer waters uses the form from which that cluster was begun, which needn't be its own lowest. Except under its clusters, a species is described below as it is with no outer waters.", "outer_waters": "The learned potential searched about 250 arrangements of the outer waters on that form, and B3LYP-D4 relaxed the whole of the likeliest cluster in which the solute keeps its protons and ligands. Its vibrations are from one-sided differences of DFT's forces, less the potential's estimate of their anharmonic error. A solute X has the chemical potential of X(H₂O)₁₂, less that of (H₂O)₁₂ at a twelfth of the liquid's concentration. One minimum so stands for the liquid's many arrangements. Bound waters may come off as it relaxes, which leaves more than 12 outer ones, and those further ones are subtracted at water's own chemical potential. The solute's conformation isn't searched again among the waters, so it may keep an inner hydrogen bond that they would really open. A free ligand, or an ion with only water's ligands, usually has the mean of two or three independent searches. Any CCSD(T) value with outer waters is ωB97M-V's, plus what CCSD(T) changes in the reaction without them, in which each proton is for this counted as H₃O⁺ less H₂O. There is none if a species has another form among the waters.", "free_energies": "All methods share the terms for nuclear motion: a rigid rotor with B3LYP-D4's unscaled harmonic vibrations, from differences of its forces, with Grimme's free-rotor entropy for modes under about 100 cm⁻¹. Small imaginary wavenumbers, which waters' nearly free turns often give, count as real. The terms include the spin's multiplicity and the symmetry number, which for a complex and its clusters is that of its donors on the nearest ideal polyhedron, halved if it's chiral and its ligand isn't. A linear complex has the whole molecule's, if that is larger. Other forms, conformers and orbital degeneracy aren't counted. Solutes are at 1 mol/L, and water is the pure liquid.", "energies": "Final energies are single points by PySCF, in the def2-TZVPD basis with density fitting, in SMD's continuum of water at 25 °C, with SMD18's radii for Br and I and at least 2 Å for each metal. Elements past Kr have def2's scalar-relativistic core potentials, and there is no other relativity, no spin–orbit coupling and no counterpoise correction. The second continuum is C-PCM, with 1.2 times the van der Waals radii (1.32 Å for H, and at least 2.4 Å for metals) and no surface tensions. The values in a vacuum are on the same structures. There most ions with two or more negative charges don't bind their last electrons, which only the basis holds in.", "water": "With outer waters, a water molecule's chemical potential is the step from (H₂O)₁₂ to (H₂O)₁₃, by the means of about 16 searches of each. Without them, it's that of one molecule in the continuum, at 55.34 mol/L.", "properties": "Charges, spins and Wiberg's bond orders are of ωB97M-V's orbitals in SMD, in intrinsic atomic orbitals that are built on the free atoms' Hartree–Fock orbitals. The frontier levels are that calculation's too, where the lowest empty one is often a diffuse state, and the dipole is about the centre of mass.", "tests": "Of 464 species that were searched again with twice the starts, 13 came out over 14 kJ/mol lower with outer waters, which is 2.5 powers of ten in a constant, and 13 as much higher. The largest fall was 25 kJ/mol. Of 925 searches of outer waters on ions that had several, 1 ended over 25 kJ/mol above their middle one, or the lower of two. Such a stray is left out, but wouldn't be noticed in a complex with a ligand, which nearly always has only one. In 189 reactions with no outer waters, ωB97M-V/def2-QZVPPD was 2.9 kJ/mol from the main method on average (4.2% of their free energies' mean size). In 189 reactions with no outer waters, ωB97M-V by Psi4 was 0.9 kJ/mol from the main method on average (1.3% of their free energies' mean size).", "runs": "The runs below include those on rival forms, whose warnings needn't apply to the forms that are used."}, "results": [{"model": "with 12 outer waters", "equation": "[Y(C₃H₂O₄)(H₂O)₅]⁺ + C₃H₂O₄²⁻ ⇌ [Y(C₃H₂O₄)₂(H₂O)₅]⁻", "known_error": "Against 553 binding constants that were measured, or follow from measured constants, ωB97M-V's values with 12 outer waters were 2.5 powers of ten off on average (50% of their mean size), with a mean error of +1.8. The other methods' average misses were: PBE0-D3(BJ) 3.3, r²SCAN-D4 2.9, CCSD(T) 2.5 (on 131). Between like-charged cases that differ only in the ion or the ligand, the 2741 changes were off by 67% of their measured mean size, and 92% of the 1754 of a power of ten or more had the right sign. Within one oxidation state, the 2708 changes were off by 67% of their measured mean size, and 92% of the 1736 of a power of ten or more had the right sign. The check of ωB97M-V, whose marks were 2 powers of ten, 50% and 85%, was missed. For the 172 with a ligand that we class, like this one, as binding by two donors, the mean error was +2.3, with a standard deviation of 1.8. For the 7 with this case's charges, the mean error was +0.3, with a standard deviation of 2.8. For the 5 with this ion, the mean error was +0.7, with a standard deviation of 1.1. For the 6 with this ligand, the mean error was +1.2, with a standard deviation of 2.1.", "scatter": "Independent searches of one solute's outer waters scatter by about 6 kJ/mol, which here is a standard deviation of about 1.5 in the value.", "log₁₀ K of binding": {"ωB97M-V": 3.4, "PBE0-D3(BJ)": 1.8, "r²SCAN-D4": 3.3}, "agreement": "The 3 methods agree in sign, and span 1.6, or 47% of ωB97M-V's value. They share the structures and the model of the water, whose errors aren't in that spread."}, {"model": "with no outer waters", "equation": "[Y(C₃H₂O₄)(H₂O)₅]⁺ + C₃H₂O₄²⁻ ⇌ [Y(C₃H₂O₄)₂(H₂O)₅]⁻", "known_error": "Against 553 binding constants that were measured, or follow from measured constants, ωB97M-V's values with no outer waters were 9.3 powers of ten off on average (185% of their mean size), with a mean error of +9.3. The other methods' average misses were: PBE0-D3(BJ) 10.0, r²SCAN-D4 10.1, LC-ωPBE-D3(BJ) 10.4, CCSD(T) 9.1 (on 188). Between like-charged cases that differ only in the ion or the ligand, the 2741 changes were off by 121% of their measured mean size, and 93% of the 1754 of a power of ten or more had the right sign. Within one oxidation state, the 2708 changes were off by 120% of their measured mean size, and 93% of the 1736 of a power of ten or more had the right sign. The check of ωB97M-V, whose marks were 2 powers of ten, 50% and 85%, was missed. For the 172 with a ligand that we class, like this one, as binding by two donors, the mean error was +9.8, with a standard deviation of 4.6. For the 7 with this case's charges, the mean error was +9.1, with a standard deviation of 3.3. For the 5 with this ion, the mean error was +8.9, with a standard deviation of 4.3. For the 6 with this ligand, the mean error was +11.8, with a standard deviation of 3.9.", "log₁₀ K of binding": {"ωB97M-V": 9.1, "PBE0-D3(BJ)": 8.6, "r²SCAN-D4": 10.7, "LC-ωPBE-D3(BJ)": 7.5}, "agreement": "The 4 methods agree in sign, and span 3.2, or 35% of ωB97M-V's value. They share the structures and the model of the water, whose errors aren't in that spread.", "in_another_continuum": {"ωB97M-V in C-PCM": 19.2}}], "free_energy's_parts_kJ_per_mol": {"ωB97M-V energy in a vacuum": -1145.6, "ωB97M-V SMD solvation": 1018.1, "B3LYP-D4 nuclear motion, with spin and symmetry": 75.4, "total with no outer waters": -52.1, "ωB97M-V change to the model with outer waters": 32.9, "total with 12 outer waters": -19.2}, "species": [{"species": "[Y(C₃H₂O₄)(H₂O)₅]⁺", "spin": "singlet", "coordination_number": 7, "shape": "capped trigonal prismatic", "opposite_each_other": ["H₂O and H₂O"], "bonds_to_the_centre": [{"donor": "carboxyl O of C₃H₂O₄", "B3LYP-D4_lengths_Å": [2.247, 2.248], "ωB97M-V_bond_orders": [0.46, 0.46]}, {"donor": "H₂O", "B3LYP-D4_lengths_Å": [2.377, 2.379, 2.391, 2.411, 2.411], "ωB97M-V_bond_orders": [0.33, 0.33, 0.32, 0.3, 0.31]}], "ωB97M-V_charges_e": {"Y": 1.5, "C₃H₂O₄": -1.41, "H₂O, on average": 0.18}, "most_positive_proton": {"on": "O", "ωB97M-V_charge_e": 0.439, "B3LYP-D4_bond_length_Å": 0.971}, "ωB97M-V_levels_eV": {"highest filled": -9.903, "lowest empty": 0.4}, "ωB97M-V_dipole_D": 29.43, "ωB97M-V_SMD_solvation_energy_kJ_per_mol": -583.7, "B3LYP-D4_zero_point_energy_kJ_per_mol": 453.3, "symmetry_number": 0.5, "searched": {"relaxations by the learned potential": 220, "constitutions ranked by DFT": 32, "forms that DFT began to relax": 9}, "other_forms": [{"form": "[Y(C₃H₂O₄)(H₂O)₇]⁺", "spin": "singlet", "shape": "square antiprismatic", "donors": {"carboxyl O of C₃H₂O₄": 1, "H₂O": 7}, "free_energy_above_it_with_no_outer_waters_kJ_per_mol": {"ωB97M-V": 14.0, "PBE0-D3(BJ)": 18.3, "r²SCAN-D4": 7.1, "LC-ωPBE-D3(BJ)": 23.4}}, {"form": "[Y(C₃H₂O₄)(H₂O)₈]⁺", "spin": "singlet", "shape": "tricapped trigonal prismatic", "donors": {"carboxyl O of C₃H₂O₄": 1, "H₂O": 8}, "free_energy_above_it_with_no_outer_waters_kJ_per_mol": {"ωB97M-V": 29.9, "PBE0-D3(BJ)": 39.1, "r²SCAN-D4": 20.5, "LC-ωPBE-D3(BJ)": 46.9}}], "forms_compared_with_outer_waters": {"about": "Each is from its own search, and as DFT left it. Their free energies are by ωB97M-V and the learned potential's vibrations, and are unsure by about 10 kJ/mol. ", "forms": [{"form": "[Y(C₃H₂O₄)(H₂O)₅]⁺", "spin": "singlet", "shape": "capped trigonal prismatic", "donors": {"carboxyl O of C₃H₂O₄": 2, "H₂O": 5}, "free_energy_kJ_per_mol": 0}, {"form": "[Y(C₃H₂O₄)(H₂O)₈]⁺", "spin": "singlet", "shape": "tricapped trigonal prismatic", "donors": {"carboxyl O of C₃H₂O₄": 1, "H₂O": 8}, "free_energy_kJ_per_mol": 18}, {"form": "[Y(C₃H₂O₄)(H₂O)₇]⁺", "spin": "singlet", "shape": "square antiprismatic", "donors": {"carboxyl O of C₃H₂O₄": 1, "H₂O": 7}, "free_energy_kJ_per_mol": 20}, {"form": "[Y(C₃H₂O₄)(H₂O)₈]⁺", "spin": "singlet", "shape": "capped square antiprismatic", "donors": {"carboxyl O of C₃H₂O₄": 1, "H₂O": 8}, "free_energy_kJ_per_mol": 34}]}, "its_clusters_with_outer_waters": [{"hydrogen_bonds_given_to_the_outer_waters": 10, "hydrogen_bonds_taken_from_them": 6, "ωB97M-V_charge_on_them_e": 0.32, "B3LYP-D4_bonds_to_the_centre_Å": {"carboxyl O of C₃H₂O₄": [2.266, 2.29], "H₂O": [2.348, 2.368, 2.384, 2.397, 2.415]}, "ωB97M-V_chemical_potential_less_that_with_no_outer_waters_kJ_per_mol": -37.8}]}, {"species": "C₃H₂O₄²⁻", "spin": "singlet", "ωB97M-V_most_negative_donor's_charge_e": -0.79, "ωB97M-V_levels_eV": {"highest filled": -9.178, "lowest empty": 1.145}, "ωB97M-V_dipole_D": 4.65, "ωB97M-V_SMD_solvation_energy_kJ_per_mol": -908.0, "B3LYP-D4_zero_point_energy_kJ_per_mol": 134.9, "symmetry_number": 1, "searched": {"relaxations by the learned potential": 176, "constitutions ranked by DFT": 1, "forms that DFT began to relax": 2}, "its_clusters_with_outer_waters": [{"hydrogen_bonds_given_to_the_outer_waters": 0, "hydrogen_bonds_taken_from_them": 9, "ωB97M-V_charge_on_them_e": -0.65, "ωB97M-V_chemical_potential_less_that_with_no_outer_waters_kJ_per_mol": -29.5}, {"hydrogen_bonds_given_to_the_outer_waters": 0, "hydrogen_bonds_taken_from_them": 9, "ωB97M-V_charge_on_them_e": -0.65, "ωB97M-V_chemical_potential_less_that_with_no_outer_waters_kJ_per_mol": -34.2}, {"hydrogen_bonds_given_to_the_outer_waters": 0, "hydrogen_bonds_taken_from_them": 9, "ωB97M-V_charge_on_them_e": -0.63, "ωB97M-V_chemical_potential_less_that_with_no_outer_waters_kJ_per_mol": -34.3}]}, {"species": "[Y(C₃H₂O₄)₂(H₂O)₅]⁻", "spin": "singlet", "coordination_number": 8, "shape": "square antiprismatic", "bonds_to_the_centre": [{"donor": "carboxyl O of C₃H₂O₄", "B3LYP-D4_lengths_Å": [2.294, 2.315, 2.33], "ωB97M-V_bond_orders": [0.42, 0.4, 0.39]}, {"donor": "H₂O", "B3LYP-D4_lengths_Å": [2.407, 2.448, 2.448, 2.449, 2.469], "ωB97M-V_bond_orders": [0.31, 0.29, 0.29, 0.29, 0.26]}], "ωB97M-V_charges_e": {"Y": 1.38, "C₃H₂O₄, on average": -1.48, "H₂O, on average": 0.12}, "most_positive_proton": {"on": "O", "ωB97M-V_charge_e": 0.43, "B3LYP-D4_bond_length_Å": 0.971}, "ωB97M-V_levels_eV": {"highest filled": -9.725, "lowest empty": 0.593}, "ωB97M-V_dipole_D": 21.19, "ωB97M-V_SMD_solvation_energy_kJ_per_mol": -473.6, "B3LYP-D4_zero_point_energy_kJ_per_mol": 603.9, "symmetry_number": 0.5, "searched": {"relaxations by the learned potential": 308, "constitutions ranked by DFT": 32, "forms that DFT began to relax": 9}, "other_forms": [{"form": "[Y(C₃H₂O₄)₂(H₂O)₄]⁻", "spin": "singlet", "shape": "dodecahedral", "donors": {"carboxyl O of C₃H₂O₄": 4, "H₂O": 4}, "free_energy_above_it_with_no_outer_waters_kJ_per_mol": {"ωB97M-V": -4.2, "PBE0-D3(BJ)": -2.2, "r²SCAN-D4": -0.1, "LC-ωPBE-D3(BJ)": -7.2}}, {"form": "[Y(C₃H₂O₄)₂(H₂O)₆]⁻", "spin": "singlet", "shape": "dodecahedral", "donors": {"carboxyl O of C₃H₂O₄": 2, "H₂O": 6}, "free_energy_above_it_with_no_outer_waters_kJ_per_mol": {"ωB97M-V": 19.4, "PBE0-D3(BJ)": 19.9, "r²SCAN-D4": 16.0, "LC-ωPBE-D3(BJ)": 23.6}}], "B3LYP-D4_harmonic_wavenumbers_cm⁻¹": "23i 6 29 34 42 60 74 80 83 93 102 108 115 116 135 144 149 158 163 179 185 196 203 218 224 237 250 258 268 274 281 294 325 330 341 347 354 398 418 448 454 464 477 542 550 564 570 582 643 657 699 706 790 818 820 879 881 928 958 966 971 976 989 1154 1170 1273 1282 1350 1352 1406 1407 1438 1465 1552 1554 1574 1577 1592 1593 1595 1612 1614 3049 3065 3128 3140 3156 3281 3363 3750 3752 3810 3812 3812 3830 3834", "B3LYP-D4_atoms_Å": "Y 0.000 0.000 0.000; O -0.261 -3.848 -1.000; C -0.786 -4.666 -0.174; O -0.985 -5.875 -0.415; C -1.242 -4.144 1.205; C -0.589 -2.838 1.610; O -1.052 -1.770 1.091; O 0.390 -2.855 2.400; H -1.053 -4.925 1.952; H -2.332 -3.994 1.130; O -2.137 0.773 0.313; C -2.659 1.669 1.062; O -3.864 1.988 1.020; C -1.744 2.360 2.076; C -0.466 2.947 1.475; O 0.249 2.178 0.743; O -0.164 4.129 1.734; H -2.297 3.135 2.617; H -1.428 1.586 2.798; O 1.490 -1.844 -0.618; O 1.115 -0.316 2.110; O 2.296 0.801 -0.426; O -0.223 1.308 -2.057; O -1.152 -1.358 -1.680; H 0.957 -2.678 -0.695; H 2.204 -2.032 0.009; H 2.067 -0.142 2.152; H 0.978 -1.277 2.355; H 2.310 1.770 -0.367; H 2.700 0.581 -1.280; H 0.162 2.197 -1.992; H 0.126 0.935 -2.882; H -0.964 -2.310 -1.481; H -0.943 -1.234 -2.618", "forms_compared_with_outer_waters": {"about": "Each is from its own search, and as DFT left it. Their free energies are by ωB97M-V and the learned potential's vibrations, and are unsure by about 10 kJ/mol. ", "forms": [{"form": "[Y(C₃H₂O₄)₂(H₂O)₅]⁻", "spin": "singlet", "shape": "square antiprismatic", "donors": {"carboxyl O of C₃H₂O₄": 3, "H₂O": 5}, "free_energy_kJ_per_mol": 0}, {"form": "[Y(C₃H₂O₄)₂(H₂O)₄]⁻", "spin": "singlet", "shape": "dodecahedral", "donors": {"carboxyl O of C₃H₂O₄": 4, "H₂O": 4}, "free_energy_kJ_per_mol": 4}, {"form": "[Y(C₃H₂O₄)₂(H₂O)₆]⁻", "spin": "singlet", "shape": "dodecahedral", "donors": {"carboxyl O of C₃H₂O₄": 2, "H₂O": 6}, "free_energy_kJ_per_mol": 10}]}, "its_clusters_with_outer_waters": [{"hydrogen_bonds_given_to_the_outer_waters": 7, "hydrogen_bonds_taken_from_them": 9, "ωB97M-V_charge_on_them_e": -0.11, "B3LYP-D4_bonds_to_the_centre_Å": {"carboxyl O of C₃H₂O₄": [2.327, 2.339, 2.381], "H₂O": [2.398, 2.398, 2.436, 2.443, 2.493]}, "ωB97M-V_chemical_potential_less_that_with_no_outer_waters_kJ_per_mol": -37.5}], "the_first_cluster's_B3LYP-D4_atoms_Å": "Y 0.000 0.000 0.000; O -0.390 -3.921 -0.771; C -1.342 -4.485 -0.153; O -2.012 -5.443 -0.621; C -1.711 -4.019 1.261; C -1.115 -2.682 1.662; O -1.414 -1.671 0.937; O -0.361 -2.617 2.663; H -1.395 -4.802 1.966; H -2.808 -3.950 1.316; O -2.150 0.863 -0.226; C -2.848 1.656 0.493; O -4.051 1.907 0.265; C -2.173 2.319 1.690; C -0.818 2.931 1.353; O 0.049 2.201 0.791; O -0.609 4.137 1.652; H -2.841 3.064 2.134; H -1.990 1.522 2.432; O 1.394 -2.001 -0.134; O 0.577 -0.165 2.321; O 2.371 0.768 -0.072; O 0.369 1.213 -2.080; O -0.678 -1.367 -1.850; H 0.817 -2.798 -0.263; H 2.053 -2.222 0.574; H 1.525 -0.039 2.541; H 0.318 -1.082 2.614; H 2.389 1.700 -0.409; H 2.771 0.245 -0.801; H 0.872 2.048 -1.955; H -0.487 1.431 -2.523; H -0.758 -2.318 -1.630; H -1.199 -1.203 -2.670; O -2.437 5.758 2.885; H -1.938 6.562 3.091; H -1.783 5.162 2.443; O 3.217 -2.525 1.807; H 4.051 -2.863 1.448; H 3.415 -1.604 2.098; O 2.626 -0.830 -2.372; H 2.219 -1.450 -1.728; H 1.882 -0.256 -2.629; O -2.175 -5.418 -3.302; H -1.301 -5.234 -3.678; H -2.021 -5.485 -2.319; O -5.062 0.164 -1.553; H -4.702 0.849 -0.930; H -4.649 0.372 -2.405; O 1.530 5.190 0.373; H 0.749 4.824 0.869; H 1.201 5.989 -0.066; O -3.775 -2.115 -0.601; H -4.181 -1.264 -0.886; H -2.941 -1.882 -0.137; O 2.164 3.180 -1.322; H 1.943 3.958 -0.742; H 2.893 3.466 -1.892; O -3.696 -3.095 -3.176; H -3.672 -2.839 -2.221; H -3.155 -3.917 -3.244; O -2.218 1.484 -2.944; H -2.382 1.241 -2.007; H -2.308 0.634 -3.427; O -2.235 -1.052 -4.077; H -2.816 -1.831 -3.839; H -1.805 -1.276 -4.916; O 3.327 0.152 2.381; H 3.163 0.516 1.477; H 3.931 0.763 2.829"}], "run_times": ["a search by a learned potential (OrbMol-v2, with a cheap continuum), with single points and forces by B3LYP-D4 in C-PCM water in PySCF, 2 runs (34 to 40 atoms): 963 to 1,905 s each on 16 vCPUs (AMD EPYC, Intel Xeon).", "relaxation of the likeliest forms by B3LYP-D4 in C-PCM water, in PySCF, 2 runs (34 to 40 atoms): 1,290 to 2,572 s each on 16 vCPUs (AMD EPYC).", "a search by a learned potential (OrbMol-v2, with a cheap continuum), with single points by B3LYP-D4 in C-PCM water in PySCF, 2 runs (3 to 9 atoms): 18 to 68 s each on 8 vCPUs (AMD EPYC).", "relaxation of the likeliest forms by B3LYP-D4 in C-PCM water, in PySCF, 2 runs (3 to 9 atoms): 17 to 71 s each on 4 vCPUs (AMD EPYC).", "vibrations by B3LYP-D4 in C-PCM water, in PySCF, 2 runs (3 to 9 atoms): 5 to 139 s each on 4 vCPUs (AMD EPYC).", "def2-TZVPD single points in PySCF, in four functionals in SMD water, and in ωB97M-V also in C-PCM and a vacuum, 4 runs (3 to 25 atoms): 11 to 1,172 s each on 4 vCPUs (AMD EPYC).", "def2-TZVPD single points in PySCF, in four functionals in SMD water, and in ωB97M-V also in C-PCM and a vacuum, 4 runs (31 to 34 atoms): 991 to 1,581 s each on 8 vCPUs (AMD EPYC, Intel Xeon).", "vibrations by B3LYP-D4 in C-PCM water, in PySCF, 2 runs (25 to 31 atoms): 1,163 to 2,273 s each on 16 vCPUs (AMD EPYC, Intel Xeon).", "vibrations by B3LYP-D4 in C-PCM water, in PySCF, 5 runs (31 to 37 atoms): 1,013 to 3,079 s each on 32 vCPUs (AMD EPYC, Intel Xeon).", "a search for forms with more bound waters by a learned potential (OrbMol-v2, with a cheap continuum), with single points by B3LYP-D4 in C-PCM water in PySCF (34 atoms): 149 s on 8 vCPUs (AMD EPYC).", "a search of outer waters by a learned potential (OrbMol-v2, with a cheap continuum), 10 runs (45 to 73 atoms): 820 to 2,313 s each on 32 vCPUs (AMD EPYC, Intel Xeon).", "relaxation with outer waters by B3LYP-D4 in C-PCM water, in PySCF, 7 runs (61 to 73 atoms): 695 to 2,600 s each on 32 vCPUs (AMD EPYC, Intel Xeon).", "def2-TZVPD single points in PySCF, in three functionals in SMD water, 2 runs (61 to 67 atoms): 939 to 1,819 s each on 32 vCPUs (AMD EPYC).", "def2-TZVPD single points in PySCF, in three functionals in SMD water, 5 runs (67 to 73 atoms): 1,338 to 1,547 s each on 60 vCPUs (AMD EPYC, Intel Xeon).", "vibrations with outer waters by B3LYP-D4 in C-PCM water, in PySCF, 12 runs (45 to 70 atoms): 1,426 to 8,624 s each on 32 vCPUs (AMD EPYC, Intel Xeon).", "relaxation with outer waters by B3LYP-D4 in C-PCM water, in PySCF, 3 runs (45 atoms): 764 to 1,092 s each on 16 vCPUs (AMD EPYC, Intel Xeon).", "def2-TZVPD single points in PySCF, in three functionals in SMD water, 3 runs (45 atoms): 601 to 664 s each on 16 vCPUs (AMD EPYC).", "def2-TZVPD single points in PySCF, in four functionals in SMD water, and in ωB97M-V also in C-PCM and a vacuum, 3 runs (34 to 40 atoms): 1,055 to 1,404 s each on 16 vCPUs (AMD EPYC).", "a search for forms with more bound waters by a learned potential (OrbMol-v2, with a cheap continuum), with single points by B3LYP-D4 in C-PCM water in PySCF (37 atoms): 106 s on 16 vCPUs (AMD EPYC)."]}